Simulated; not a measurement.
{"formula": "RbMgVO4", "space_group": "F-43m", "property": "refractive index and optical absorption", "method": {"name": "r²SCAN by independent particles, moved to HSE06's gap, without excitons, local fields, phonons or spin–orbit coupling", "program": "dft", "known_error": "In our tests on 54 crystals with direct gaps over 1.2 eV, it missed the refractive index measured below the gap by 3% on average, while Abbe numbers were about a quarter too high, and absorption near the edge was often only half the measured."}, "notes": ["The onsets share the error of HSE06's gap. In our tests on 35 oxides of early transition metals to which it gave over 4 eV, HSE06's gap was always wider than the measured one, mostly an edge of absorption, by 1.0 eV on average.", "The remaining notes are on the crystal's structure and ground state.", "In a chromate or an alkali metal's vanadate, the gap in r²SCAN can be too wide, as four were by 15 to 23% in our tests."], "values": {"refractive_index_at_long_wavelengths": 1.63, "electronic_permittivity": 2.65, "refractive_index_at_589_nm": 1.66, "abbe_number": 29, "onset_of_direct_absorption_at_1_per_μm_eV": 5.52, "onset_above_band_gap_eV": 0.23, "onset_of_direct_absorption_at_10_per_μm_eV": 5.53, "direct_absorption_at_589_nm_per_μm": 0, "efficiency_of_an_ideal_solar_cell_0.5_μm_thick_by_direct_absorption_percent": 0.0}, "structure": {"cell": {"a": 8.326}, "sites": [["Rb", "4a", 0, 0, 0], ["Mg", "4c", 0.25, 0.25, 0.25], ["V", "4b", 0.5, 0.5, 0.5], ["O", "16e", 0.382, 0.382, 0.382]], "relaxed_in": "r²SCAN", "starting_structure": "a calculated one from the Alexandria database"}, "ground_state": {"method": "r²SCAN", "program": "dft", "energy_above_hull_meV_per_atom": 52, "magnetic_order": "none"}, "notes_on_the_results": {"notes": ["Every transition is moved up by 1.24 eV, which makes the least direct gap 5.52 eV, as in HSE06. The band gap in HSE06 is 5.29 eV, and without phonons nothing is absorbed between the two.", "The transition across r²SCAN's least direct gap, at Γ, is allowed: its Kane energy 2|p|²/m is 1.22 eV, as a mean over polarisations. Several states lie at each end, and the Kane energy is summed over those at one end.", "Up to 13 eV, the mean ε₂, smoothed by 0.1 eV, has 8 peaks, of which the lowest in energy and the most prominent are 4.5 at 5.7 eV, 3.8 at 7.1 eV, 2.7 at 8.2 eV and 4.0 at 9.2 eV."]}, "run_times": {"this_property": ["HSE06 single point (7 atoms, 4×4×4 k-mesh): 9 s on 16 vCPUs (Intel Xeon).", "r²SCAN single point with independent-particle optics (7 atoms, 5×5×5 k-mesh, 62 bands, k·p interpolation between the k-points): 27 s on 4 vCPUs (Intel Xeon).", "r²SCAN single point with independent-particle optics (7 atoms, 5×5×5 k-mesh, 1 k-point for the optics, 21 empty bands): 9 s on 4 vCPUs (Intel Xeon).", "Together these used 4.8 vCPU-minutes."]}}